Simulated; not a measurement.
{"formula": "NaBa4B10O18BrF2", "space_group": "P2_1/c", "property": "relaxed structure and formation energy", "method": {"name": "r²SCAN", "program": "dft", "known_error": "On oxides and halides in our tests, it missed measured formation enthalpies by 0.07 eV per atom and volumes by 1% on average. Its competing phases and elements may have used any of our builds. Put on one zero, their energies agreed within 0.13 meV per atom in nine of ten, but about one magnetic run in fifty ended in another state."}, "notes": ["A learned potential took the relaxation's first steps, and DFT finished it. No distortion of lower symmetry was looked for, except any that an order of spins or orbitals brings, so the crystal may be unstable against one.", "The hull is built from a list of measured and predicted phases of these elements, in the same method. Most of those were relaxed by a learned potential and then loosely by DFT, which in a few left the potential's cell as it was.", "A label such as Ba1 counts that element's sites, in the structure's order.", "Our list of phases has no other structure of this formula, so none was compared.", "The gap in r²SCAN is typically 20 to 30% too narrow, by our tests."], "structure": {"cell": {"a": 6.744, "b": 11.499, "c": 13.152, "beta": 118.98}, "sites": [["Na", "2a", 0, 0, 0], ["Ba", "4e", 0.3017, 0.0327, 0.8036], ["Ba", "4e", 0.3659, 0.2096, 0.5305], ["B", "4e", 0.0538, 0.2007, 0.1931], ["B", "4e", 0.1604, 0.7179, 0.7016], ["B", "4e", 0.2159, 0.7267, 0.5287], ["B", "4e", 0.2569, 0.0091, 0.2563], ["B", "4e", 0.483, 0.1907, 0.2855], ["O", "4e", 0.0404, 0.2497, 0.7915], ["O", "4e", 0.0562, 0.0679, 0.1968], ["O", "4e", 0.0771, 0.6983, 0.5735], ["O", "4e", 0.1525, 0.7302, 0.4142], ["O", "4e", 0.265, 0.2393, 0.1971], ["O", "4e", 0.2702, 0.6085, 0.7663], ["O", "4e", 0.3418, 0.6957, 0.2492], ["O", "4e", 0.4439, 0.7439, 0.6044], ["O", "4e", 0.4579, 0.0672, 0.3079], ["Br", "2c", 0, 0, 0.5], ["F", "4e", 0.339, 0.0578, 0.0222]], "relaxed_in": "r²SCAN", "before_relaxation": {"source": "a measured one from the Crystallography Open Database", "space_group": "P2_1/c", "cell": {"a": 6.74, "b": 11.479, "c": 13.14, "beta": 118.98}, "sites": [["Na", "2a", 0, 0, 0], ["Ba", "4e", 0.3009, 0.0326, 0.8031], ["Ba", "4e", 0.3638, 0.2098, 0.5312], ["B", "4e", 0.0536, 0.2009, 0.195], ["B", "4e", 0.1604, 0.7183, 0.7], ["B", "4e", 0.2171, 0.727, 0.5274], ["B", "4e", 0.2568, 0.0089, 0.2576], ["B", "4e", 0.4826, 0.1904, 0.2864], ["O", "4e", 0.0401, 0.249, 0.7929], ["O", "4e", 0.0564, 0.0682, 0.1993], ["O", "4e", 0.0772, 0.6983, 0.572], ["O", "4e", 0.154, 0.7292, 0.4129], ["O", "4e", 0.2643, 0.2397, 0.1979], ["O", "4e", 0.2711, 0.6084, 0.7646], ["O", "4e", 0.3416, 0.6957, 0.2482], ["O", "4e", 0.4441, 0.7441, 0.6024], ["O", "4e", 0.4579, 0.067, 0.3091], ["Br", "2c", 0, 0, 0.5], ["F", "4e", 0.339, 0.0584, 0.0223]]}}, "values": {"formation_energy_eV_per_atom": -2.904, "energy_above_hull_meV_per_atom": 0, "cohesive_energy_eV_per_atom": 6.39, "band_gap_eV": 5.46, "gap_is_direct": true, "least_direct_gap_eV": 5.46, "density_g_per_cm3": 4.04, "volume_Å3_per_atom": 12.39, "magnetic_order": "none", "dimensions_of_bonding": 3, "is_polar": false, "nearest_neighbours_Å": {"B–O": 1.35, "Na–F": 2.26, "Ba–F": 2.61, "Ba–O": 2.66, "Ba–Br": 3.33}, "neighbours": {"Na": "2 F at 2.26 Å and 4 O (2 at 2.43 and 2 at 2.55 Å) [NaF₂O₄ octahedron, angles 77 to 103°]", "Ba1": "2 F at 2.61 and 2.78 Å, 6 O at 2.67 to 3.01 Å and 1 Br at 3.51 Å [2 more O at 3.54 to 3.61 Å]", "Ba2": "9 O (7 at 2.66 to 3.04 and 2 at 3.66 to 3.69 Å), 1 F at 2.68 Å and 1 Br at 3.33 Å [1 more O at 3.96 Å]", "B1, B2 and B5": "4 O at 1.45 to 1.53 Å", "B3 and B4": "3 O at 1.35 to 1.38 Å", "O1, O5, O7 and O8": "2 B at 1.38 to 1.49 Å (120 to 128° apart) and 2 Ba at 2.66 to 3.01 Å", "O2 and O3": "2 B at 1.37 to 1.53 Å (119 to 120° apart), 1 Na at 2.43 to 2.55 Å and 1 Ba at 2.67 to 2.82 Å", "O4 and O6": "2 B at 1.35 to 1.50 Å (135 to 142° apart) and 1 Ba at 2.86 to 3.04 Å", "O9": "2 B at 1.36 and 1.48 Å (124° apart) and 3 Ba (1 at 2.90, 1 at 3.66 and 1 at 3.69 Å)", "Br": "4 Ba (2 at 3.33 and 2 at 3.51 Å)", "F": "1 Na at 2.26 Å and 3 Ba (1 at 2.61, 1 at 2.68 and 1 at 2.78 Å)"}, "shortest_distances_of_other_pairs_Å": {"Ba–B": 3.26}, "lowest_mixture_of_other_formulas": [{"formula": "Ba3B6O11F2", "space_group": "P2_1", "share_of_atoms": 0.611, "formation_energy_eV_per_atom": -3.041, "structure_is_from": "the Materials Project"}, {"formula": "Ba2B5O9Br", "space_group": "Pnn2", "share_of_atoms": 0.157, "formation_energy_eV_per_atom": -2.822, "structure_is_from": "the Materials Project"}, {"formula": "NaBaB9O15", "space_group": "R3c", "share_of_atoms": 0.12, "formation_energy_eV_per_atom": -2.695, "structure_is_from": "the Materials Project"}, {"formula": "NaBaB5O9", "space_group": "P2_1/c", "share_of_atoms": 0.074, "formation_energy_eV_per_atom": -2.725, "structure_is_from": "the Materials Project"}, {"formula": "NaBr", "space_group": "Fm-3m", "share_of_atoms": 0.037, "formation_energy_eV_per_atom": -1.807, "structure_is_from": "the Materials Project"}], "energy_above_that_mixture_meV_per_atom": -7}, "measured": ["Measured at an unlisted temperature: a = 6.740 Å, b = 11.479 Å, c = 13.140 Å and β = 118.98° (Mutailipu et al., Dalton Transactions, 2017; COD 7042303). The relaxed volume is 0.3% larger. In the measured cell, the relaxed fractional coordinates put every atom within 0.04 Å of its measured place.", "Measured: volume 12.35 Å³/atom (296 K, diffraction)."], "notes_on_the_results": {"notes": ["Through its 4 O and 2 F, Na shares edges with 4 Ba, and corners with 2 Ba and 8 B. Through its 6 O, 1 Br and 2 F, Ba1 shares faces with 2 Ba, edges with 1 Na, 2 Ba and 3 B, and corners with 1 Na, 3 Ba and 6 B. Through its 9 O, 1 Br and 1 F, Ba2 shares faces with 2 Ba, edges with 1 Na, 2 Ba and 6 B, and corners with 3 Ba and 6 B. Through its 3 to 4 O, each B shares edges with 1 to 4 Ba, and corners with 0 to 1 Na, 1 to 4 Ba and 3 to 4 B (B–O–B 119 to 142°).", "The formation energy is relative to bcc Na, bcc Ba, α-rhombohedral B, O₂ molecules, solid Br₂ and F₂ molecules.", "The relaxed crystal is itself among the listed phases, and the Materials Project or the COD lists a sample in its space group.", "No moments survive from a start with parallel spins.", "The band gap is direct, at Γ."]}, "run_times": {"relaxation_and_ground_state": ["The learned potential PET-MAD, first guess at the structure, which DFT may not use (72 atoms): 28 s on 4 vCPUs (AMD EPYC).", "r²SCAN single point, 2 runs (72 atoms): 20 s (12 k-points, spin-polarised) and 27 s (54 k-points) on 16 vCPUs (AMD EPYC).", "r²SCAN relaxation (72 atoms, 12 k-points, 6 steps): 27 s on 16 vCPUs (AMD EPYC).", "r²SCAN single point with band energies, 2 runs (72 atoms, 12 k-points): 19 s (bands at 11 k-points) and 40 s (bands at 52 k-points) on 16 vCPUs (AMD EPYC).", "Together these used 37 vCPU-minutes."]}}